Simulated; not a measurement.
{"material": "amorphous Sb₂₄As₁₇Se₅₁Te₈", "family": "infrared chalcogenide glasses", "design": {"base": "Se", "second": "Te", "second_percent": 8, "third": "As", "third_percent": 17, "fourth": "Sb", "fourth_percent": 24}, "nominal_atomic_percent": {"As": 17.0, "Sb": 24.0, "Se": 51.0, "Te": 8.0}, "method": "One cell of this glass, which learned potentials quenched from the melt and DFT then relaxed. One cell's values scatter about the glass's. The melts were cooled under a load, which was chosen to bring six trial glasses near their measured densities. So fast a quench leaves more disorder than a real glass has, and the composition may really crystallise or unmix. VASP then calculated the cells in r²SCAN+rVV10 at one k-point, without spin. A cell counts as relaxed if no force is over 0.15 eV/Å. A learned potential proposes how the ions follow a strain or a field, and directions in which it slides are pinned. That can leave one cell's modulus a fifth too high. The moduli are Voigt's averages, an upper bound. Neighbours are counted within 0.4 Å of the sum of their covalent radii but not across four-membered rings, and their means are over the atoms. The mean bond length averages each kind of bond's median. The formation energy is from the elements' crystals and molecules, whose runs had their own cutoff and k-meshes, with no correction. The electrons' responses are plain r²SCAN's. The spectrum is of independent electrons on a finer mesh, with the empty bands raised by HSE06's shift. Tauc's line is fitted where α is 100,000 to 400,000 per cm. The index is at 1550 nm, from that spectrum alone. The index leaves out the defects' absorption, below the Tauc gap or under 0.25 eV in r²SCAN. A nearly gapless cell's index can be a fifth from the others'.", "check_against_measurements": {"summary": "Against measurements on chalcogenide films and glasses, this method's mean error, and its root-mean-square error in a change, were: density 3% low and 4% (32 cases, and 1 with no value); Young's modulus 14% low and 20% (32 cases); index 7% high and 11% (18 cases); dielectric constant κ 4% high and 24% (8 cases, and 2 with no value); Tauc gap 22% low and 29% (27 cases). Over amorphous materials of all sorts, they were 1% high and 2% for 50 bond lengths, and 1% high and 13% for 53 coordination numbers. Between like materials the Tauc gap did no better than predicting no change. There were too few cases to judge dielectric constant κ. No formation energy or thermal conductivity was compared.", "properties": {"density": {"bar": "met", "least_change_taken_as_resolved": "10%"}, "Young's modulus": {"bar": "missed, with an error in a change of 20%, against a bar of 13% and 44% for predicting no change", "least_change_taken_as_resolved": "22%"}, "refractive index": {"bar": "missed, with an error in a change of 11%, against a bar of 3.5% and 22% for predicting no change", "least_change_taken_as_resolved": "13%"}, "mean bond length": {"bar": "missed, with an error in a change of 2.7% among films, against a bar of 2% and 22% for predicting no change", "least_change_taken_as_resolved": "4%"}, "mean coordination number": {"bar": "missed, with an error in a change of 13% (15% among films), against a bar of 10% and 69% for predicting no change", "least_change_taken_as_resolved": "17%"}}, "failed": {"Tauc gap, between like materials": "an error in a change of 29%, against a bar of 9% and 24% for predicting no change"}}, "atoms_in_the_cell": {"As": 17, "Sb": 25, "Se": 52, "Te": 8}, "density_g_per_cm3": 5.066, "youngs_modulus_gpa": 18.588, "mean_coordination": 2.451, "mean_bond_length_angstrom": 2.591, "formation_energy_ev_per_atom": -0.116, "static_dielectric_constant": 19.379, "refractive_index": 3.276, "tauc_gap_ev": 1.335, "bulk_modulus_gpa": 15.931, "shear_modulus_gpa": 7.119, "electronic_dielectric_constant": 9.941, "hse06_gap_between_levels_at_gamma_ev": 1.395, "failures": [], "structure_from_the_learned_potential": {"cubic_cell_side_angstrom": 14.495, "positions_angstrom": {"As": [[7.087, 7.487, 6.448], [2.696, 3.359, 12.875], [13.851, 2.066, 2.787], [5.695, 13.128, 2.574], [2.927, 6.561, 14.217], [4.426, 8.599, 4.771], [6.362, 14.145, 11.045], [3.571, 11.821, 2.74], [12.138, 7.767, 9.953], [10.198, 5.952, 6.204], [6.827, 1.165, 3.802], [7.998, 4.631, 8.704], [11.741, 3.502, 10.179], [7.381, 14.2, 8.755], [8.05, 2.651, 10.175], [12.495, 1.143, 10.011], [2.986, 6.524, 7.332]], "Sb": [[11.98, 11.948, 7.179], [6.727, 11.452, 6.582], [8.215, 5.295, 13.971], [11.902, 8.406, 13.733], [13.058, 5.298, 4.434], [5.498, 8.541, 12.221], [0.696, 4.537, 9.44], [0.835, 10.415, 0.4], [9.866, 3.062, 2.412], [10.343, 14.414, 4.964], [6.804, 11.586, 14.121], [4.8, 4.517, 10.231], [3.463, 12.089, 12.654], [0.553, 14.476, 12.432], [8.758, 8.565, 10.281], [12.805, 8.904, 3.018], [0.911, 13.745, 8.246], [10.315, 13.246, 11.841], [11.717, 12.144, 0.739], [5.972, 4.453, 2.549], [0.4, 10.039, 9.85], [11.851, 3.371, 14.278], [3.265, 1.266, 2.7], [0.864, 10.258, 5.936], [2.395, 6.037, 3.428]], "Se": [[6.593, 6.411, 9.764], [9.868, 11.343, 13.596], [10.193, 6.421, 10.55], [7.783, 14.377, 5.573], [11.875, 14.408, 13.505], [1.401, 2.561, 3.997], [8.488, 12.047, 8.514], [7.27, 6.492, 1.644], [4.952, 6.093, 13.012], [2.172, 2.671, 10.6], [13.199, 10.808, 13.435], [13.535, 7.451, 11.876], [8.141, 14.477, 12.617], [10.59, 0.437, 8.645], [1.292, 5.323, 12.928], [6.326, 3.123, 11.829], [8.022, 8.533, 12.859], [1.26, 7.533, 5.952], [3.354, 8.324, 2.611], [10.732, 5.742, 0.208], [13.806, 7.641, 0.91], [12.482, 5.992, 6.917], [2.765, 14.022, 11.055], [11.081, 9.884, 10.459], [6.822, 8.638, 4.336], [13.747, 4.116, 1.493], [10.69, 6.207, 3.812], [3.985, 11.022, 4.988], [2.074, 9.964, 11.885], [2.218, 10.734, 8.138], [4.879, 9.742, 14.457], [14.063, 13.097, 6.051], [1.492, 1.735, 14.166], [2.035, 4.295, 7.212], [12.489, 2.747, 4.688], [13.013, 9.569, 6.93], [1.256, 13.042, 0.067], [4.72, 1.576, 4.863], [10.671, 11.847, 4.89], [2.151, 13.575, 3.554], [5.316, 13.745, 0.282], [9.399, 8.173, 6.845], [9.965, 2.956, 11.684], [13.833, 12.511, 9.928], [4.605, 5.401, 4.657], [8.068, 2.866, 0.503], [3.31, 4.737, 1.23], [13.346, 3.518, 12.173], [10.693, 9.672, 1.804], [14.095, 1.595, 8.294], [14.219, 11.103, 2.701], [7.317, 11.449, 2.319]], "Te": [[5.839, 11.566, 11.028], [10.142, 2.729, 7.611], [5.053, 13.383, 7.775], [2.145, 6.982, 9.803], [5.902, 3.271, 7.836], [9.834, 0.227, 2.224], [5.717, 9.179, 7.958], [7.984, 3.558, 4.557]]}}, "structure_relaxed_by_dft": {"cubic_cell_side_angstrom": 14.575, "positions_angstrom": {"As": [[7.213, 7.567, 6.423], [2.756, 3.389, 12.799], [14.108, 2.188, 2.732], [5.577, 13.287, 2.395], [2.997, 6.664, 14.239], [4.507, 8.672, 4.696], [6.347, 14.199, 11.056], [3.467, 11.941, 2.731], [12.256, 7.724, 10.036], [10.267, 6.049, 6.31], [6.889, 1.259, 3.817], [8.288, 4.178, 8.763], [11.829, 3.458, 10.578], [7.377, 14.186, 8.782], [8.167, 2.426, 10.54], [12.532, 1.096, 10.18], [2.853, 6.347, 7.231]], "Sb": [[12.044, 11.981, 7.232], [6.719, 11.454, 6.559], [8.303, 5.364, 14.048], [11.989, 8.563, 13.847], [13.275, 5.253, 4.701], [5.489, 8.483, 11.993], [0.571, 4.644, 9.605], [0.832, 10.556, 0.555], [9.923, 3.141, 2.495], [10.356, 14.489, 5.034], [6.81, 11.632, 14.09], [4.989, 4.556, 10.257], [3.389, 12.033, 12.781], [0.579, 0.005, 12.657], [8.836, 8.533, 10.222], [12.858, 8.939, 3.056], [0.929, 13.816, 8.476], [10.331, 13.112, 11.882], [11.715, 12.223, 0.718], [5.942, 4.495, 2.472], [0.426, 10.082, 9.862], [11.926, 3.569, 14.572], [3.374, 1.206, 2.755], [0.887, 10.57, 5.954], [2.458, 6.186, 3.39]], "Se": [[6.541, 6.539, 9.778], [9.927, 11.219, 13.682], [10.27, 6.413, 10.59], [7.767, 14.42, 5.53], [11.728, 14.409, 13.585], [1.576, 2.72, 3.912], [8.47, 12.015, 8.545], [7.238, 6.542, 1.608], [5.018, 6.141, 13.065], [2.008, 2.67, 10.605], [13.322, 10.939, 13.566], [13.632, 7.521, 11.966], [8.149, 14.366, 12.637], [10.546, 0.501, 8.897], [1.407, 5.417, 12.912], [6.483, 3.269, 12.025], [7.993, 8.626, 12.746], [1.477, 7.699, 5.794], [3.528, 8.4, 2.488], [10.792, 5.9, 0.316], [13.951, 7.799, 0.911], [12.528, 5.883, 7.125], [2.673, 14.043, 11.183], [11.151, 9.865, 10.353], [6.943, 8.793, 4.351], [13.901, 4.318, 1.571], [10.912, 6.152, 3.952], [4.021, 11.103, 4.933], [2.005, 9.9, 11.93], [2.265, 10.915, 8.199], [4.888, 9.786, 14.305], [14.204, 13.145, 6.175], [1.592, 1.85, 14.246], [1.477, 4.318, 7.171], [12.703, 2.667, 4.66], [13.167, 9.647, 6.902], [1.245, 13.212, 0.249], [4.792, 1.734, 4.882], [10.761, 11.935, 4.908], [2.165, 13.709, 3.731], [5.247, 13.775, 0.051], [9.53, 8.327, 6.79], [10.043, 2.841, 12.064], [13.857, 12.536, 10.026], [4.678, 5.495, 4.604], [8.222, 2.929, 0.503], [3.32, 4.811, 1.168], [13.409, 3.614, 12.418], [10.746, 9.605, 1.798], [14.038, 1.537, 8.374], [14.149, 11.226, 2.761], [7.241, 11.64, 2.254]], "Te": [[5.729, 11.672, 11.09], [10.14, 2.657, 7.542], [5.052, 13.422, 7.75], [2.215, 6.98, 9.722], [6.029, 3.033, 8.016], [9.938, 0.302, 2.297], [5.681, 9.152, 7.899], [7.964, 3.64, 4.593]]}}, "run_times": ["melt and quench on a learned NEP in LAMMPS, and an anneal on PET-MAD-S 1.6, 6 runs (98 to 102 atoms): 1,214 to 1,336 s each on 4 vCPUs (AMD EPYC).", "r²SCAN+rVV10 relaxation in VASP, 6 runs (98 to 102 atoms): 803 to 1,236 s each on 16 vCPUs (AMD EPYC, Intel Xeon).", "r²SCAN response to a field in VASP, 3 runs (98 to 102 atoms): 1,135 to 1,690 s each on 16 vCPUs (Intel Xeon).", "r²SCAN+rVV10 force constants in VASP, 3 runs (98 to 102 atoms): 467 to 729 s each on 16 vCPUs (AMD EPYC, Intel Xeon).", "r²SCAN+rVV10 elastic constants in VASP, 6 runs (98 to 102 atoms): 651 to 1,249 s each on 16 vCPUs (AMD EPYC, Intel Xeon).", "HSE06 levels in VASP, 4 runs (98 to 102 atoms): 177 to 224 s each on 16 vCPUs (AMD EPYC, Intel Xeon).", "r²SCAN optical spectrum in VASP, 4 runs (98 to 102 atoms): 399 to 618 s each on 16 vCPUs (AMD EPYC, Intel Xeon).", "r²SCAN response to a field in VASP, with no result: 157 s on 16 vCPUs (Intel Xeon)."]}